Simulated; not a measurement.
{"formula": "Au2P2Se6", "space_group": "C2/m", "property": "electric field gradients and quadrupole couplings", "method": {"name": "r²SCAN+rVV10", "program": "dft", "known_error": "These runs use's own PAW data, which differ from the ground state's."}, "notes": ["The gradients are for atoms at rest. Vzz is the tensor's principal value of largest size. A coupling is the size of eQVzz/h, for the isotope's tabulated quadrupole moment Q (Stone, IAEA, INDC(NDS)-0833, 2021). A site's number counts its element's sites in the structure's order.", "Spin–orbit coupling is left out, which can move the gradients at and beside Au. In our tests it moved some heavy elements' by next to nothing, and Bi's in Bi₂Se₃ by over half."], "caution": "Some of these results are doubtful; see the notes after them.", "structure": {"cell": {"a": 6.734, "b": 10.801, "c": 7.378, "beta": 112.92}, "sites": [["Au", "4g", 0, 0.1825, 0], ["P", "4i", 0.4624, 0, 0.8353], ["Se", "4i", 0.2286, 0, 0.215], ["Se", "8j", 0.2191, 0.3331, 0.2783]], "relaxed_in": "r²SCAN+rVV10", "starting_structure": "a calculated one from the Open Quantum Materials Database"}, "values": {"sites": {"Au": {"Vzz_1e21_V_per_m2": 12.9, "asymmetry": 0.11, "Vzz_axis": "at 90° to its shortest bond (to Se)", "isotope": "197Au", "quadrupole_coupling_size_MHz": 170, "highest_NQR_line_MHz": 85.2}, "P": {"Vzz_1e21_V_per_m2": 2.0, "asymmetry": 0.1}, "Se1": {"Vzz_1e21_V_per_m2": 31.7, "asymmetry": 0.79}, "Se2": {"Vzz_1e21_V_per_m2": -39.4, "asymmetry": 0.97}}}, "ground_state": {"method": "r²SCAN+rVV10", "program": "dft", "energy_above_hull_meV_per_atom": 25, "magnetic_order": "none"}, "notes_on_the_results": {"notes": ["By Löwdin's projections in the DFT code, Au's d orbitals hold 9.62 electrons, and dxy + dx²−y² − (dxz + dyz)/2 − dz² is −0.24, with z along the axis of Vzz. These counts move charge from anions to cations, so they compare only between sites with like neighbours, and to about 0.03 electron. A positive imbalance makes Vzz more positive, but uneven p orbitals, which aren't counted, often outweigh it.", "The gradient at Au is less sure than the known error says. Those of linear gold(I) were 11 to 38% too small, and those of square-planar gold(III) up to 1.9 mm/s off, most of all where the measured one is near zero.", "At P, Se1 and Se2, a coarser mesh of k-points may change the gradient by up to a quarter, or by 0.04 × 10²¹ V/m² where it is small.", "Where the asymmetry is near 1, Vzz's sign and axis say little."]}, "run_times": {"this_property": ["r²SCAN+rVV10 single point with electric field gradients (10 atoms, 1,859 k-points): 2.1 min on 16 vCPUs (Intel Xeon).", "r²SCAN+rVV10 single point with electric field gradients on a coarser k-mesh as a check (10 atoms, 800 k-points): 4.2 min on 4 vCPUs (Intel Xeon).", "r²SCAN+rVV10 single point (10 atoms, 448 k-points): 24 s on 16 vCPUs (AMD EPYC).", "Together these used 57 vCPU-minutes."]}}